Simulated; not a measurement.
{"property": "how strain changes a point defect's energies", "host": "C54 TiSi2", "formula": "TiSi2", "defect": "Rh on a site of Ti", "symbol": "Rh_Ti", "method": "Plane-wave PAW DFT, in a supercell of 96 sites with 4×4×4 k-points, Methfessel–Paxton smearing of 0.2 eV and the defect's own symmetry, at 0 K and without vibrations, dispersion or spin–orbit coupling. It started on that site and was rattled and relaxed, and no other site was searched. PBEsol relaxed the atoms to 0.005 eV/Å without strain, and to 0.01 at each strain of the series. r²SCAN and RPBE each moved the atoms again, without strain. Each method has its own lattice and elastic constants, and its cutoff's middle is 390 eV in PBEsol, 450 eV in r²SCAN and 390 eV in RPBE. Each relaxed cell was searched for lower electronic states of that symmetry. A strained one starts from the unstrained structure and magnetic order, so another form may come lower under strain. Dipoles come from the stress less the perfect supercell's, averaged over the defect's own symmetry.", "known_error": "On about 4×4×4 k-points the main method (PBEsol, or RPBE in Fe, Co and Ni) missed 63 measured volumes of solutes and vacancies in elemental metals by just over 25% of their mean size on average, with every clear sign right, which narrowly fails a mark that was set beforehand. It was worst in iron and for both vacancies that were checked, whose contractions came out about twice the measured ones. No compound was checked. The series' departures from straight lines depend on the k-mesh, and are unsure.", "definitions": "Strain and stress are positive in tension. The conventional cell's a lies along x and its b in the plane of x and y, and tensors are listed as xx, yy, zz, yz, xz and xy. The elastic dipole is minus the formation energy's slope in the strain, with the atoms' chemical potentials fixed. The relaxation volume is that energy's slope in the pressure, where 1 Å³ is 6.24 meV/GPa. It's the crystal's change of volume at a fixed number of sites. An atom's listed neighbours are only its nearest, and may leave out bonds that are over about a tenth longer. Under biaxial strain the crystal is a film on the named plane with a free face, and under uniaxial stress a bar along the named direction with free sides, both by linear elasticity.", "notes": ["In this host the slopes under biaxial strain or uniaxial stress may depend on the k-mesh. In three of eight repeats on a finer k-mesh in non-cubic metals, a single defect's slope under biaxial strain or uniaxial stress moved by 12 to 17%, while its volume held."], "host_crystal": {"space_group": "Fddd", "a_b_c_Å": {"PBEsol": [4.761, 8.179, 8.499], "r²SCAN": [4.779, 8.228, 8.52], "RPBE": [4.836, 8.321, 8.611]}, "volume_per_atom_Å3": {"PBEsol": 13.79, "r²SCAN": 13.96, "RPBE": 14.44}, "bulk_modulus_GPa": {"PBEsol": 151, "r²SCAN": 147, "RPBE": 133}, "elastic_constants_in_PBEsol_GPa": {"C11": 336, "C12": 31, "C13": 87, "C22": 338, "C23": 27, "C33": 428, "C44": 76, "C55": 111, "C66": 124}}, "structure_in_PBEsol": {"point_group_within_0.04_Å": "222", "in_words": "One Rh has 4 Si at 2.53 Å and 6 Si at 2.79 to 2.81 Å, and lies on a site of Ti, which in the perfect crystal has 10 neighbours at a mean 2.66 Å.", "nearest_atoms_Å": ["Rh 0.00 0.00 0.00", "Si -1.20 0.75 -2.10", "Si 1.20 0.75 2.10", "Si -1.20 -0.75 2.10", "Si 1.20 -0.75 -2.10", "Si -2.43 -1.38 -0.03", "Si -2.43 1.38 0.03", "Si 2.43 -1.38 0.03", "Si 2.43 1.38 -0.03", "Si 0.00 -2.81 0.00", "Si 0.00 2.81 0.00"]}, "Bader_charges_and_volumes_in_PBEsol": "Rh -0.82 e and 17.6 Å³; the perfect host's Si -0.54 e and 15.6 Å³; the perfect host's Ti +1.08 e and 10.2 Å³", "elastic_dipole_eV": {"PBEsol": [-5.4, -2.7, -3.6, 0.0, 0.0, 0.0], "r²SCAN": [-6.0, -1.9, -4.1, 0.0, 0.0, 0.0], "RPBE": [-5.0, -1.6, -3.5, 0.0, 0.0, 0.0]}, "relaxation_volume_Å3": {"PBEsol": -4.1, "r²SCAN": -4.2, "RPBE": -3.9}, "slopes_of_the_formation_energy": {"meV_per_%_of_biaxial_strain": {"(0 0 1)": {"PBEsol": 71, "r²SCAN": 68, "RPBE": 56}}, "meV_per_%_of_strain_under_uniaxial_stress": {"[1 0 0]": {"PBEsol": 45, "r²SCAN": 51, "RPBE": 41}}}, "agreement_of_the_methods": "Each of the defect's volumes and slopes has 3 methods. Of the 3 that aren't close to zero, they agree on every sign, and their range is a median 18% of the largest size.", "series_in_PBEsol": {"hydrostatic_pressure": {"volume_change_%": [-1.5, 0.0, 1.5], "pressure_GPa": [2.35, 0.0, -2.19], "defect": {"change_in_formation_energy_meV": [-59, 0, 57], "mean_distance_from_Rh_to_its_10_nearest_Si_Å": [2.679, 2.694, 2.707]}}, "biaxial_strain_on_(0 0 1)": {"strain_%": [-2.0, -1.0, 0.0, 1.0, 2.0], "stress_GPa": [-7.89, -3.73, 0.0, 3.33, 6.28], "volume_change_per_unit_strain": 1.73, "defect": {"change_in_formation_energy_meV": [-185, -83, 0, 60, 101], "mean_distance_from_Rh_to_its_10_nearest_Si_Å": [2.652, 2.672, 2.694, 2.715, 2.736]}}, "uniaxial_stress_along_[1 0 0]": {"strain_%": [-1.0, 0.0, 1.0], "stress_GPa": [-3.27, 0.0, 3.06], "volume_change_per_unit_strain": 0.73, "defect": {"change_in_formation_energy_meV": [-49, 0, 40], "mean_distance_from_Rh_to_its_10_nearest_Si_Å": [2.684, 2.694, 2.703]}}}, "run_times": ["PBEsol relaxation, in the DFT code (96 atoms): 30 s on 32 vCPUs (Intel Xeon).", "PBEsol relaxation and search for lower states of the perfect supercell, in the DFT code (96 atoms): 91 s on 32 vCPUs (AMD EPYC).", "PBEsol relaxation and search for lower states, in the DFT code (96 atoms): 190 s on 32 vCPUs (Intel Xeon).", "PBEsol relaxations and searches for lower states under strain of the perfect supercell, in the DFT code, 3 runs (96 atoms): 197 to 378 s each on 32 vCPUs (AMD EPYC).", "PBEsol relaxations and searches for lower states under strain, in the DFT code, 3 runs (96 atoms): 356 to 782 s each on 32 vCPUs (Intel Xeon).", "r²SCAN relaxation and search for lower states of the perfect supercell, in the DFT code (96 atoms): 160 s on 32 vCPUs (AMD EPYC).", "r²SCAN relaxation and search for lower states, in the DFT code (96 atoms): 666 s on 32 vCPUs (AMD EPYC).", "RPBE relaxation and search for lower states of the perfect supercell, in the DFT code (96 atoms): 89 s on 32 vCPUs (AMD EPYC).", "RPBE relaxation and search for lower states, in the DFT code (96 atoms): 252 s on 32 vCPUs (Intel Xeon)."]}